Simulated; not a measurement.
{"formula": "MnCo7", "space_group": "Fm-3m", "property": "barrier to an atom's migration", "of": {"atom": "Co", "mechanism": "vacancy", "path": "the easiest"}, "method": {"name": "r²SCAN in a supercell, on paths from nudged elastic bands in the learned potential PET-OMat", "program": "The DFT code, with UPET 0.3.1 and ASE 3.30 for the paths", "known_error": "For vacancies in eight pure metals in our tests, plain r²SCAN missed measured barriers by 0.12 eV on average."}, "notes": ["The barrier is the least energy, above the lowest form of one isolated vacancy, at which the hops that were found join into an endless path. The energy to make the vacancy, its binding to other defects, and zero-point motion are left out.", "The supercell has 64 atoms and repeats every 10.0 Å, with the crystal's lattice held. The vacancy is neutral, since the crystal is a metal.", "The potential's own figures and the size corrections come from structures that the learned potential PET-OMat relaxed and DFT didn't. The potential was trained on PBE.", "Only hops between Co's own sites were tried, though in an alloy a path through another element's may be lower.", "Each energy has its own size correction, for the strain between the defect and its periodic copies, which the potential finds in a cell of 256 atoms.", "For such a defect a potential can be much farther from DFT than for a simple ion in a salt. PET-OMat takes no spins as input, and learned mostly from parallel ones.", "An element's sites are numbered in the order in which the structure lists them.", "The search follows a limited number of forms and hops, and can miss a lower path.", "Fixed settings of the search for hops, unless a run says otherwise: BFGS relaxes the defect's forms to 0.015 eV/Å or for 150 steps, whichever comes first. Each hop is first relaxed halfway along, in up to 5 of the roomiest ways past the atoms in between. Only hops that may bear on a barrier, and a few more, get a band, by one of those ways. Another way gets one only if its middle lies below that band's top, so a lower way can be missed. A band starts with 5 to 9 images between its ends, and has springs of 1 eV/Å² and the improved tangent. FIRE moves it to 0.3 eV/Å or for 25 steps, and then, with its top image climbing and looser limits for the others, to 0.04 eV/Å or for 80 steps. A band that passes a resting place is split there. A top image that hasn't settled is then moved on its own, by BFGS. A hop is given up if its ends relax to other places, if over 0.12 eV/Å is left on its top image, or if an atom jumps over 2.2 Å between images. In a larger cell BFGS relaxes each form and saddle to 0.01 eV/Å or for 110 steps, with a saddle kept from moving along its unstable mode, or along its band if none is found. It counts as lost there if its fastest atom's distance to one of its 4 nearest neighbours changes by over 0.3 Å. Any band still running 120 minutes into the search is stopped, and so is any relaxation at 180 minutes.", "Fixed settings of the denser bands in PET-OMat: up to 12 hops that still have no saddle, and may decide the easiest path or the barrier that was asked for, get such bands from two starts, and keep the lower. Those have 7 to 35 images between their ends, whatever number the run has set, and springs of 5 eV/Å². FIRE moves them whole for up to 250 steps, and only then do their top images climb, by BFGS. They are given up 220 minutes into the search, and in this potential the search's other two limits on time are 180 minutes longer than usual.", "Fixed settings of DFT's correction of a hop: it takes up to 10 quasi-Newton steps, which start from the potential's force constants and move no atom over 0.2 Å. They end once the next is predicted to change the energy by under 0.02 eV, or 0.06 after the last that is allowed, and that change is added. A saddle whose first forces reach 0.15 eV/Å (rms) is also tested by a step off it, if any step is left.", "The remaining notes are on the crystal's structure and ground state.", "r²SCAN puts the magnetic metals Cr, Fe and Co too low in energy beside many of their compounds, so one that has been made can seem unstable, most of all where that element is among its competing phases.", "r²SCAN can give a metal moments that are too large, or that the real one lacks, and can choose the wrong order."], "structure": {"cell": {"a": 7.093}, "sites": [["Mn", "4a", 0, 0, 0], ["Co", "4b", 0.5, 0.5, 0.5], ["Co", "24d", 0, 0.25, 0.25]], "relaxed_in": "r²SCAN", "starting_structure": "a calculated one from the Alexandria database"}, "values": {"barrier_eV": 0.94, "path_crosses_the_crystal": "in all three directions", "hops_calculated_in_DFT": [{"between": "Co2 and Co2", "length_Å": 2.51, "direction": "along ⟨110⟩", "saddle_above_the_lowest_form_eV": 0.94}, {"between": "Co2 and Co1", "length_Å": 2.51, "direction": "along ⟨110⟩", "saddle_above_the_lowest_form_eV": 1.21}], "neighbours_of_the_moving_atom": {"at_the_limiting_saddle": "3 Co at 2.27 to 2.31 Å and 1 Mn at 2.40 Å", "nearest_other_atom_there": "Co at 2.67 Å", "nearest_Co_there_had_they_not_moved": "2.07 to 2.18 Å", "nearest_Co_when_it_is_on_its_lattice_site": "10 at 2.51 Å"}, "size_correction_in_the_barrier_eV": 0.04, "by_the_learned_potential_alone": {"barrier_eV": 0.9, "energies_along_the_limiting_hop_without_size_correction_eV": [0.0, 0.22, 0.63, 0.87, 0.65, 0.22, 0.0], "limiting_hop_bows_by_Å": 0.0}}, "ground_state": {"method": "r²SCAN", "program": "dft", "energy_above_hull_meV_per_atom": 58, "magnetic_order": "ferromagnetic"}, "notes_on_the_results": {"notes": ["As the potential relaxes it, without DFT, the vacancy is lowest at Co2. It is 0.22 eV higher at Co1.", "The supercell's net moment is 126.8 μB with the vacancy at rest, and 127.0 at the saddle, where the moving Co has 2.1. Each was started from one pattern of spins, and other states of the spins or orbitals, which weren't searched, could shift the barrier.", "On the potential's vacancy and saddle, r²SCAN found forces of 0.08 eV/Å (rms). Relaxing them in r²SCAN moved atoms by up to 0.05 Å. That took 1 step for the vacancy and 1 step for the saddle.", "Of 4 candidate hops, the potential has a finished band for 2. Those with no finished band include one from Co2 to Co2, of 3.55 Å along ⟨100⟩, whose roughly relaxed middle lies at 3.25 eV.", "In the supercell the potential has 0.87 eV for the saddle that limits its own easiest path, and on the same structures, with no atom moved, a second potential, MACE-MPA-0, has 0.96 eV."]}, "run_times": {"this_property": ["The learned potential PET-OMat, relaxations and nudged elastic bands for a vacancy's hops, then single points of the smaller cell in MACE-MPA-0 (63 atoms, at least 2 paths, minima and saddles relaxed again with 255 atoms): 57 s on 16 vCPUs (AMD EPYC).", "The learned potential PET-OMat, finite-difference Hessian to precondition DFT's steps, 3 runs (63 atoms): 39 to 46 s each on 4 vCPUs (AMD EPYC), summing to 2.1 min.", "r²SCAN single point, 6 runs (63 atoms, 4×4×4 k-mesh, spin-polarised): 1.7 to 6.9 min each on 16 vCPUs, summing to 25 min.", "Together these used 7.1 vCPU-hours."]}}